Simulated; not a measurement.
{"formula": "Cu2Se", "space_group": "C2/m", "property": "electric field gradients and quadrupole couplings", "method": {"name": "r²SCAN+rVV10", "program": "dft", "known_error": "In our tests on 74 crystals, 83 quadrupole couplings of various elements lay typically 10% from the measured ones, and within 25% four times in five, though small ones can be far off."}, "notes": ["The gradients are for atoms at rest. Vzz is the tensor's principal value of largest size. A coupling is the size of eQVzz/h, for the isotope's tabulated quadrupole moment Q (Stone, IAEA, INDC(NDS)-0833, 2021). A site's number counts its element's sites in the structure's order."], "caution": "Some of these results are doubtful; see the notes after them.", "values": {"sites": {"Cu1": {"Vzz_1e21_V_per_m2": 3.71, "asymmetry": 0.19, "Vzz_axis": "towards a neighbouring Cu", "isotope": "63Cu", "quadrupole_coupling_size_MHz": 19.8, "highest_NQR_line_MHz": 9.94}, "Cu2": {"Vzz_1e21_V_per_m2": 1.74, "asymmetry": 0.59, "Vzz_axis": "at 40° to its shortest bond (to Cu)", "isotope": "63Cu", "quadrupole_coupling_size_MHz": 9.24, "highest_NQR_line_MHz": 4.88}, "Se": {"Vzz_1e21_V_per_m2": -6.84, "asymmetry": 0.99}}}, "structure": {"cell": {"a": 7.567, "b": 3.801, "c": 7.023, "beta": 104.84}, "sites": [["Cu", "4i", 0.0848, 0, 0.1933], ["Cu", "4i", 0.3619, 0, 0.0635], ["Se", "4i", 0.1981, 0, 0.709]], "relaxed_in": "r²SCAN+rVV10", "starting_structure": "a calculated one from the Alexandria database"}, "ground_state": {"method": "r²SCAN+rVV10", "program": "dft", "energy_above_hull_meV_per_atom": 52, "magnetic_order": "none"}, "notes_on_the_results": {"notes": ["By Löwdin's projections, Cu1's d orbitals hold 9.79 electrons, and dxy + dx²−y² − (dxz + dyz)/2 − dz² is −0.03, with z along the axis of Vzz; Cu2's d orbitals hold 9.81 electrons, and dxy + dx²−y² − (dxz + dyz)/2 − dz² is 0.00, with z along the axis of Vzz. These counts move charge from anions to cations, so they compare only between sites with like neighbours, and to about 0.03 electron. A positive imbalance makes Vzz more positive, but uneven p orbitals, which aren't counted, often outweigh it.", "At Se, a coarser mesh of k-points may change the gradient by up to a quarter, or by 0.04 × 10²¹ V/m² where it is small.", "Where the asymmetry is near 1, Vzz's sign and axis say little."]}, "run_times": {"this_property": ["r²SCAN+rVV10 single point with electric field gradients, 2 runs (6 atoms): 11 s (1,944 k-points) and 48 s (4,356 k-points) on 16 vCPUs.", "r²SCAN+rVV10 single point (6 atoms, 1,029 k-points): 14 s on 16 vCPUs (AMD EPYC).", "Together these used 19 vCPU-minutes."]}}